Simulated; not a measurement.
{"formula": "TlAg2AsO4", "space_group": "I-42m", "property": "effective masses", "method": {"name": "r²SCAN without spin–orbit coupling or phonons, as the bare bands' conductivity masses, averaged over each edge's carriers at 300 K", "program": "The DFT code and BoltzTraP2 26.3.1", "known_error": "In our tests against HSE06 with spin–orbit coupling, r²SCAN's mean masses were 8% off for the electrons of 12 semiconductors and 13% off for the holes of nine, which were mostly too light."}, "notes": ["A carrier's mass is the harmonic mean over directions.", "The distance to the next band is the least at one k-point, among the states within 0.1 eV of the edge.", "Spin–orbit coupling on its heavy atoms can change the masses markedly.", "Coordinates of k are in the reciprocal axes of the conventional cell.", "The remaining notes are on the crystal's structure and ground state.", "r²SCAN puts Cu's and Ag's filled d levels too high, so such a compound's gap is typically 0.8 to 1.5 eV too narrow, and can close."], "values": {"electron_mass_mₑ": 0.6, "electron_masses_by_direction_mₑ": {"in the ab plane": 0.61, "along c": 0.57}, "electron_density_of_states_mass_mₑ": 1.5, "effective_density_of_conduction_states_at_300_K_per_cm3": 4.5e+19, "conduction_bottom_at": "zone-boundary point k = (0.5, 0, 0.5)", "distance_to_the_next_conduction_band_eV": 2.15, "hole_mass_mₑ": 1.4, "hole_masses_by_direction_mₑ": {"in the ab plane": 1.2, "along c": 2.2}, "hole_density_of_states_mass_mₑ": 1.4, "effective_density_of_valence_states_at_300_K_per_cm3": 4.2e+19, "valence_top_at": "zone-boundary point k = (0, 0, 1)", "distance_to_the_next_valence_band_eV": 0.69}, "structure": {"cell": {"a": 5.87, "c": 7.334}, "sites": [["Tl", "2a", 0, 0, 0], ["Ag", "4d", 0, 0.5, 0.25], ["As", "2b", 0, 0, 0.5], ["O", "8i", 0.1683, 0.1683, 0.3676]], "relaxed_in": "r²SCAN", "starting_structure": "a calculated one from the Alexandria database"}, "ground_state": {"method": "r²SCAN", "program": "dft", "energy_above_hull_meV_per_atom": 0, "magnetic_order": "none"}, "run_times": {"this_property": ["r²SCAN single point with band energies, 3 runs (8 atoms, 75 k-points): from 6 s (bands at 50 k-points) to 13 s (bands at 205 k-points) on 4 vCPUs (AMD EPYC), summing to 32 s.", "r²SCAN single point with band energies, 2 runs (8 atoms, 75 k-points, bands at 320 k-points): 9 to 10 s each on 16 vCPUs (AMD EPYC).", "BoltzTraP2, band interpolation and Boltzmann transport (8 atoms, 2 bands, 421 irreducible k-points): 4 s on 4 vCPUs (Intel Xeon).", "Together these used 7.5 vCPU-minutes."]}}